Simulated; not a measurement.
{"formula": "WMo2Se2S4", "space_group": "P3m1", "property": "electric field gradients and quadrupole couplings", "method": {"name": "r²SCAN+rVV10", "program": "dft", "known_error": "In our tests on 74 crystals, 83 quadrupole couplings of various elements lay typically 10% from the measured ones, and within 25% four times in five, though small ones can be far off."}, "notes": ["The gradients are for atoms at rest. Vzz is the tensor's principal value of largest size. A coupling is the size of eQVzz/h, for the isotope's tabulated quadrupole moment Q (Stone, IAEA, INDC(NDS)-0833, 2021). A site's number counts its element's sites in the structure's order.", "Spin–orbit coupling is left out, which can move the gradients at and beside W. In our tests it moved some heavy elements' by next to nothing, and Bi's in Bi₂Se₃ by over half.", "We haven't compared a gradient at W with measurement, so the known error doesn't cover it.", "The remaining notes are on the crystal's structure and ground state.", "With spin–orbit coupling a gap in r²SCAN+rVV10 is usually too narrow, so it needn't be nearer the real one than the gap without."], "caution": "The crystal's structure or ground state is in some doubt; see the notes after the results.", "structure": {"cell": {"a": 3.214, "c": 19.592}, "sites": [["W", "1a", 0, 0, 0], ["Mo", "1a", 0, 0, 0.3573], ["Mo", "1b", "1/3", "2/3", 0.6729], ["Se", "1b", "1/3", "2/3", 0.0866], ["Se", "1b", "1/3", "2/3", 0.9134], ["S", "1a", 0, 0, 0.5942], ["S", "1a", 0, 0, 0.7517], ["S", "1b", "1/3", "2/3", 0.2786], ["S", "1b", "1/3", "2/3", 0.436]], "relaxed_in": "r²SCAN+rVV10", "starting_structure": "a calculated one from the Alexandria database"}, "values": {"sites": {"W": {"Vzz_1e21_V_per_m2": -14.0, "asymmetry": 0.0}, "Mo1": {"Vzz_1e21_V_per_m2": -8.19, "asymmetry": 0.0, "isotope": "95Mo", "quadrupole_coupling_size_MHz": 4.36, "highest_NQR_line_MHz": 1.31}, "Mo2": {"Vzz_1e21_V_per_m2": -8.27, "asymmetry": 0.0, "isotope": "95Mo", "quadrupole_coupling_size_MHz": 4.4, "highest_NQR_line_MHz": 1.32}, "Se1": {"Vzz_1e21_V_per_m2": -7.27, "asymmetry": 0.0}, "Se2": {"Vzz_1e21_V_per_m2": -6.91, "asymmetry": 0.0}, "S1": {"Vzz_1e21_V_per_m2": -5.73, "asymmetry": 0.0, "Vzz_axis": "along c", "isotope": "33S", "quadrupole_coupling_size_MHz": 9.61, "highest_NQR_line_MHz": 4.8}, "S2": {"Vzz_1e21_V_per_m2": -5.68, "asymmetry": 0.0, "Vzz_axis": "along c", "isotope": "33S", "quadrupole_coupling_size_MHz": 9.53, "highest_NQR_line_MHz": 4.76}, "S3": {"Vzz_1e21_V_per_m2": -5.89, "asymmetry": 0.0, "Vzz_axis": "along c", "isotope": "33S", "quadrupole_coupling_size_MHz": 9.89, "highest_NQR_line_MHz": 4.95}, "S4": {"Vzz_1e21_V_per_m2": -5.73, "asymmetry": 0.0, "Vzz_axis": "along c", "isotope": "33S", "quadrupole_coupling_size_MHz": 9.62, "highest_NQR_line_MHz": 4.81}}}, "ground_state": {"method": "r²SCAN+rVV10", "program": "dft", "energy_above_hull_meV_per_atom": 41, "magnetic_order": "none"}, "notes_on_the_results": {"notes": ["By Löwdin's projections, S1's p orbital along the axis of Vzz holds 1.55 electrons, and the two across it 1.39 each on average; S3's p orbital along the axis of Vzz holds 1.56 electrons, and the two across it 1.39 each on average; S4's p orbital along the axis of Vzz holds 1.55 electrons, and the two across it 1.39 each on average. These counts move charge from anions to cations, so they compare only between sites with like neighbours, and to about 0.03 electron. In our tests an imbalance of under 0.2 electron followed the gradient poorly.", "The remaining notes are on the crystal's structure and ground state.", "Another structure of this formula, one from the Materials Project in space group P3m1 too but with its atoms arranged differently, lies 6 meV per atom below the crystal.", "At its size, the gap in r²SCAN+rVV10 is typically 20 to 40% too narrow, by our tests, and can be under half the real one."]}, "run_times": {"this_property": ["r²SCAN+rVV10 single point with electric field gradients (9 atoms, 288 k-points): 23 s on 4 vCPUs (AMD EPYC).", "r²SCAN+rVV10 single point (9 atoms, 288 k-points): 26 s on 4 vCPUs (AMD EPYC).", "Together these used 3.3 vCPU-minutes."]}}